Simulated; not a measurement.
{"formula": "Hf2FePdCu2Al2", "space_group": "P-4m2", "property": "altermagnetism and spin splitting", "method": {"name": "r²SCAN", "program": "dft", "known_error": "Its classing of a given order agreed with a second analysis for all 137 antiferromagnets in our tests, so it is as sure as the calculated order and structure."}, "notes": ["In the calculated order, spins are opposed in all of the Fe–Fe pairs at 4.38 Å and in none at 6.20 Å. The real crystal's pattern can be another.", "The values leave out spin–orbit coupling.", "The remaining notes are on the crystal's structure and ground state.", "r²SCAN puts the magnetic metals Cr, Fe and Co too low in energy beside many of their compounds, so one that has been made can seem unstable, most of all where that element is among its competing phases.", "r²SCAN can give a metal moments that are too large, or that the real one lacks, and can choose the wrong order."], "values": {"is_altermagnet": false, "largest_spin_moment_within_a_sphere_μB": 1.94}, "structure": {"cell": {"a": 4.384, "c": 6.248}, "sites": [["Hf", "2g", 0, 0.5, 0.244], ["Fe", "1a", 0, 0, 0], ["Pd", "1c", 0.5, 0.5, 0.5], ["Cu", "1b", 0.5, 0.5, 0], ["Cu", "1d", 0, 0, 0.5], ["Al", "2g", 0, 0.5, 0.7609]], "relaxed_in": "r²SCAN", "starting_structure": "a calculated one from the Open Quantum Materials Database"}, "ground_state": {"method": "r²SCAN", "program": "dft", "energy_above_hull_meV_per_atom": 58, "magnetic_order": "antiferromagnetic"}, "notes_on_the_results": {"notes": ["It isn't an altermagnet, since a translation takes one spin's atoms to the other's, which makes the two spins' bands the same at every k-point. None of the orders that were searched is one."]}}